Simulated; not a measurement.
{"formula": "Y2Mo3O12", "space_group": "P-42_1m", "property": "point defect", "of": {"defect": "C on O's site", "site": ["O", "4e", 0.3734, 0.8734, 0.6904]}, "method": {"name": "r²SCAN supercell at one k-point, searched from several starting structures in PBEsol, relaxed in VASP, given its energies by single points in our DFT code, corrected for its size, and set against HSE06's band edges", "program": "VASP 6.6.1 for the supercells' structures, with our DFT code for their energies, our DFT code for the band edges and the permittivity, and pydefect 0.10.1 for the correction", "known_error": "Twenty-four acceptors' levels were 0.26 eV from measured ones on average, and mostly too deep; formation energies were 0.5 eV off for Schottky and Frenkel pairs, nearly all in halides, and a like calculation of neutral oxygen vacancies was 0.8 eV off. All those tests but the oxygen vacancies' had VASP's energies for the supercells, and not our DFT code's. The cells weren't relaxed again in our DFT code, which would usually change the energies only slightly. A capture's relaxation and emission peak are more sensitive to that."}, "notes": ["The remaining notes are on the crystal's structure and ground state.", "A real form can lie above another if it is made at high pressure or temperature. DFT can also misrank two forms, as r²SCAN puts rutile above anatase, and hcp Co above bcc.", "In a wide-gap oxide of Ti, V, Nb, Ta, Mo or W, the gap in r²SCAN is typically 0 to 15% below the measured edge of absorption, by our tests."], "caution": "The crystal's structure or ground state is in some doubt; see the notes after the results.", "structure": {"cell": {"a": 7.366, "c": 10.569}, "sites": [["Y", "4e", 0.1865, 0.6865, 0.2615], ["Mo", "2a", 0, 0, 0], ["Mo", "4e", 0.2069, 0.7069, 0.6444], ["O", "4e", 0.1946, 0.6946, 0.4789], ["O", "4e", 0.3734, 0.8734, 0.6904], ["O", "8f", 0.0045, 0.225, 0.704], ["O", "8f", 0.0407, 0.8095, 0.0967]], "relaxed_in": "r²SCAN", "starting_structure": "a calculated one from the Materials Project"}, "values": {"host_band_gap_eV": 5.02, "stable_charges": [4, 3, 2, 1, -1, -2], "further_charges_may_be_stable": true, "transition_levels": [{"charges": "+4/+3", "above_valence_band_eV": 1.05, "below_conduction_band_eV": 3.97}, {"charges": "+3/+2", "above_valence_band_eV": 2.04, "below_conduction_band_eV": 2.98}, {"charges": "+2/+1", "above_valence_band_eV": 2.65, "below_conduction_band_eV": 2.37}, {"charges": "+1/-1", "above_valence_band_eV": 3.41, "below_conduction_band_eV": 1.61}, {"charges": "-1/-2", "above_valence_band_eV": 4.25, "below_conduction_band_eV": 0.77}], "formation_energy_with_fermi_level_at_valence_band_top_eV": {"+4": null, "+3": null, "+2": -0.42, "+1": 2.23, "0": 6.0, "-1": 9.05, "-2": 13.31}, "formation_energy_with_fermi_level_in_mid_gap_eV": 4.6, "growth_for_these_energies": {"favours_the_defect": "most", "chemical_potentials_from_elements_at_0_K_eV": {"C": 0.0, "O": -2.36}, "in_equilibrium_with": ["elemental C", "solid Y₂MoO₆ from the Materials Project", "solid MoO₂ from the Materials Project"]}, "unpaired_electrons": {"+4": 0, "+3": 1, "+2": 0, "+1": 1, "-1": 1, "-2": 0}}, "ground_state": {"method": "r²SCAN", "program": "our DFT code", "energy_above_hull_meV_per_atom": 8, "magnetic_order": "none"}, "notes_on_the_results": {"notes": ["Charges from +4 to −2 were calculated, in a supercell of 68 atoms whose images lie 10.4 Å apart. There, at one mean-value k-point, away from Γ, VASP relaxed 25 defect structures with PBEsol, and then, with r²SCAN, the best at each charge that the defect held. A relaxation stops, often at its first step in the second functional, once it is predicted to gain under 4 meV more in the first or 8 meV in the second, and that gain is counted. One that runs out of steps may have up to 50 meV left. The size correction (after Kumagai and Oba) uses a static permittivity of 8.0 to 8.3 by axis. Of three sites it is on the one that is lowest at a charge of −2, by 0.02 and 1.03 eV in PBEsol. Its other charges were started only there, and on another site its levels may differ. Of the four sites that O has, only three were calculated.", "Aligned by the mean electrostatic potential, HSE06's valence-band top lies 0.70 eV below r²SCAN's, and its conduction-band bottom 0.36 eV above r²SCAN's, whose gap is 3.96 eV with the supercell's settings. Unless it is said below, a deep level stays put while those edges move, so its depth changes by that edge's shift.", "The formation energies and levels are from single points in our DFT code with r²SCAN, at the same k-point, on the structures that VASP relaxed: the perfect cell's and the defect's at charges of +4, +3, +2, +1, 0, −1 and −2. The elements' energies are our DFT code's too, as the chemical potentials are. The structures, the spins, the orbitals that decide which states count and the relaxation that follows a capture are VASP's. So are r²SCAN's own gap and band edges above, and the energy by which the perfect crystal traps a carrier, which therefore compares only roughly with the energies here.", "The level (+1/−1) takes more than one electron at once (negative U), and there the charge 0 lies 0.36 eV higher.", "At a charge of −2, it has 1 Mo at 1.78 Å and 2 Y at 2.34 Å, where O had 1 Mo at 1.80 Å and 2 Y at 2.40 Å. At a charge of −1, with one unpaired electron and 51% of the atoms' spin on one C, it has 1 Mo at 1.86 Å and 2 Y at 2.43 Å, where O had 1 Mo at 1.80 Å and 2 Y at 2.40 Å. At a charge of +1, with one unpaired electron and 58% of the atoms' spin on one C and one O, it has 1 O at 1.34 Å, 1 Mo at 1.99 Å and 1 Y at 2.55 Å, where O had 1 Mo at 1.80 Å and 2 Y at 2.40 Å (of which 1 Y is now 2.95 Å away), and lies 1.0 Å off the site, and 3 O atoms have moved 0.6 to 0.7 Å off their sites. At a charge of +2, it has 2 O at 1.39 Å, where O had 1 Mo at 1.80 Å and 2 Y at 2.40 Å (of which 2 Y are now 3.01 Å away and 1 Mo is now 2.05 Å away), and lies 1.5 Å off the site, and 2 O atoms have moved 0.7 Å towards the defect's site. At a charge of +3, with one unpaired electron and 51% of the atoms' spin on one C and one Mo, it has 2 O at 1.33 Å, where O had 1 Mo at 1.80 Å and 2 Y at 2.40 Å (of which 2 Y are now 3.07 Å away and 1 Mo is now 2.15 Å away), and lies 1.5 Å off the site, and 2 O atoms have moved 0.8 Å towards the defect's site.", "Where this defect's charge is +4, +3 or +2, an atom has left its site, or a carrier lies some way off, so the defect has no clear centre. The size correction's point charge is then put at whichever of several places, among the defect's parts, makes the correction largest. One point charge describes so extended a defect only roughly, so those energies and their levels are less sure.", "O₂ is taken as no richer than at 1000 K and 1 bar, and all else is at 0 K. With the Fermi level near enough to the valence-band top its energy may be below zero, and if so it would form until it had pushed the Fermi level back.", "The size correction reaches 3.4 eV, so the energy at a charge of +4 and +3 is less sure. By this method, the last electron at a charge of −2 is bound hardly more deeply, if at all, than one that traps itself in the perfect crystal, which gains 0.67 eV with its self-interaction avoided. So it may belong or pass to the host, and that charge may not be stable. Its structure at a charge of +4 isn't described here, and may differ by bonds that are broken or made. No charge more positive than +4 was calculated, though it may reach one, so a level may be missing, and the formation energy too high. Only the nearest neighbours are listed, so longer bonds may be left out. In such a compound of Mo, HSE06's gap may be too wide as well as too narrow, and the levels' depths err with it. The edges' error also passes into the formation energies of charged states, and of those with a shallow or localised carrier.", "At one or more charges, the potentials at the distant atoms, on which the correction for the supercell's size is aligned, disagree among themselves. So that correction is unusually uncertain there, and the values that it's likeliest to spoil aren't given.", "With two or more holes, this defect may have a lower structure than the search found, since the atoms around it can then bond or move in more ways than were tried. So the values that this is likeliest to change aren't given, and the others are for the structures that were found.", "The remaining notes are on the crystal's structure and ground state.", "The crystal lies 8 meV per atom above another structure of this formula, one built by analogy with a form of Sm₂Mo₃O₁₂, in space group C2/c."]}, "run_times": {"this_property": ["Our DFT code, r²SCAN single point (34 atoms, 3×3×3 k-mesh): 24 s on 4 vCPUs (Intel Xeon).", "Our DFT code, HSE06 single point with band energies (34 atoms, 8 k-points, bands at 1 k-point): 2.3 min on 16 vCPUs (Intel Xeon).", "Our DFT code, r²SCAN single point with band energies (34 atoms, 32 k-points, bands at 4 k-points): 42 s on 4 vCPUs (Intel Xeon).", "Our DFT code, r²SCAN DFPT Γ-point phonons, permittivity and Born charges with their ground state (34 atoms, 3×3×3 k-mesh, further k-points of its own for the field's response): 1.7 min on 16 vCPUs (AMD EPYC).", "pydefect, finite-size charge corrections, 28 runs: 2 to 3 s each on 4 vCPUs, summing to 58 s.", "Our DFT code, r²SCAN single point, 8 runs (68 atoms, 1 k-point): from 15 s to 56 s (spin-polarised, charged cell) on 4 vCPUs (Intel Xeon), summing to 4.7 min.", "Its runs, timed or not, include those on the perfect crystal, and any on an element, but not those behind its hull of competing phases."]}}